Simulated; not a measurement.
{"formula": "Mg3IrPd2Sn3", "space_group": "P-62m", "property": "Bader charges", "method": {"name": "r²SCAN, with Bader's analysis of the density", "program": "our DFT code", "known_error": "In our tests on over 100 crystals, our DFT code's and VASP's mean charges of an element differed by 0.01 e in the median, and by about 0.3 e at most, in perchlorates, where our DFT code's match a calculation with all the electrons."}, "notes": ["A Bader charge is not an oxidation state: in a salt it's usually smaller, and in an alloy it also counts how the atoms share the space.", "Our own script averages the atoms' charges, and gives any maximum of the density on a bond between two like atoms of a non-metal or metalloid to those atoms.", "Electrons between the atoms, as in an electride, count as an atom's unless the density has a maximum there.", "The values leave out spin–orbit coupling."], "structure": {"cell": {"a": 7.598, "c": 3.319}, "sites": [["Mg", "3f", 0.2757, 0, 0], ["Ir", "1b", 0, 0, 0.5], ["Pd", "2c", "1/3", "2/3", 0], ["Sn", "3g", 0.6291, 0, 0.5]], "relaxed_in": "r²SCAN", "starting_structure": "a calculated one from the Alexandria database"}, "values": {"mean_charges_e": {"Mg": 1.6, "Ir": -2.36, "Pd": -1.03, "Sn": -0.12}, "mean_basin_volumes_Å3": {"Mg": 5.8, "Ir": 30.2, "Pd": 23.0, "Sn": 24.1}}, "ground_state": {"method": "r²SCAN", "program": "our DFT code", "energy_above_hull_meV_per_atom": 99, "magnetic_order": "none"}, "run_times": {"this_property": ["Our DFT code, r²SCAN single point with Bader charges (9 atoms, 735 k-points): 43 s on 4 vCPUs (Intel Xeon)."]}}